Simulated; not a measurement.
{"formula": "Cs2MnP2O7", "space_group": "Pnma", "property": "dielectric response", "method": {"name": "r²SCAN+U (U = 1.7 eV on Mn) finite displacements for the vibrations and the Born charges, by forces and Berry phases, and HSE06 perturbation theory for the electronic permittivity, at 0 K, in its magnetic order and averaged over that order's domains", "program": "dft", "known_error": "In our tests of this method on magnetic insulators in which HSE06 gave a value, most of them with a U, the electronic permittivity was typically 5% from the measured one (12 crystals, whose mean errors reached 10%), and the static one typically 7% (15, many measured at room temperature, whose mean errors reached 21%)."}, "notes": ["Perturbation theory here doesn't take r²SCAN with spin, so the electronic permittivity is HSE06's, on the same structure.", "The indices and the reflectance, at normal incidence, hold well below the gap and above the vibrations, and the polarisability is by Clausius and Mossotti's relation. A single permittivity is a mean over directions, and the single index and the reflectance follow from the mean electronic permittivity. The principal indices are listed lowest first, and the birefringence is their spread.", "Tensors have x along a and y in the plane of a and b, and a Born tensor is that of the atom at its site's listed position, with a row for each direction of the field. An element's sites are numbered in the structure's order.", "The listed frequencies are harmonic, at Γ and transverse, with each degenerate set given once. Stability away from Γ wasn't calculated.", "The remaining notes are on the crystal's structure and ground state.", "In our tests on oxides of divalent Mn or Ni, the gap in r²SCAN with a U was mostly too narrow, by up to 1.8 eV.", "r²SCAN+U can choose the wrong magnetic order, or give one to a crystal that really has none."], "structure": {"cell": {"a": 16.363, "b": 5.412, "c": 9.879}, "sites": [["Cs", "4c", 0.0801, 0.25, 0.1531], ["Cs", "4c", 0.3867, 0.25, 0.0275], ["Mn", "4c", 0.3134, 0.25, 0.3896], ["P", "4c", 0.0847, 0.25, 0.7727], ["P", "4c", 0.2593, 0.25, 0.7267], ["O", "4c", 0.0141, 0.25, 0.6754], ["O", "4c", 0.1656, 0.25, 0.6719], ["O", "4c", 0.3102, 0.25, 0.5983], ["O", "8d", 0.0922, 0.0157, 0.8571], ["O", "8d", 0.229, 0.5164, 0.3102]], "relaxed_in": "r²SCAN+U (U = 1.7 eV on Mn)", "starting_structure": "a calculated one from the Materials Cloud three-dimensional crystals database, as copied in the data set Massive Atomic Diversity"}, "values": {"static_permittivity": 6.34, "electronic_permittivity": 2.43, "ionic_permittivity": 3.91, "refractive_index": 1.56, "principal_refractive_indices": [1.552, 1.557, 1.568], "birefringence": 0.015, "reflectance_below_the_gap": 0.048, "electronic_polarisability_Å3_per_formula_unit": 16.9, "static_permittivity_tensor": [[6.65, 0, 0], [0, 6.59, 0], [0, 0, 5.78]], "electronic_permittivity_tensor": [[2.41, 0, 0], [0, 2.46, 0], [0, 0, 2.42]], "born_charges_e": [{"site": "Cs1", "mean": 1.34, "tensor": [[1.5, 0, 0.01], [0, 1.32, 0], [-0.02, 0, 1.2]]}, {"site": "Cs2", "mean": 1.35, "tensor": [[1.3, 0, -0.05], [0, 1.25, 0], [0.01, 0, 1.5]]}, {"site": "Mn", "mean": 2.3, "tensor": [[2.02, 0, -0.07], [0, 2.71, 0], [0.08, 0, 2.18]]}, {"site": "P1", "mean": 3.19, "tensor": [[3.24, 0, 0.07], [0, 3.47, 0], [0.15, 0, 2.85]]}, {"site": "P2", "mean": 3.31, "tensor": [[3.27, 0, -0.15], [0, 3.35, 0], [-0.58, 0, 3.31]]}, {"site": "O1", "mean": -1.57, "tensor": [[-1.92, 0, -0.72], [0, -1.27, 0], [-0.53, 0, -1.53]]}, {"site": "O2", "mean": -1.71, "tensor": [[-2.72, 0, 0.2], [0, -1.12, 0], [0.32, 0, -1.28]]}, {"site": "O3", "mean": -1.7, "tensor": [[-1.36, 0, 0.72], [0, -1.17, 0], [0.62, 0, -2.55]]}, {"site": "O4", "mean": -1.63, "tensor": [[-1.35, 0.18, -0.06], [0.3, -2.15, 0.46], [-0.1, 0.44, -1.38]]}, {"site": "O5", "mean": -1.63, "tensor": [[-1.32, 0.03, 0], [0.14, -2.11, 0.53], [-0.09, 0.52, -1.45]]}], "infrared_active_frequencies_cm-1": [40, 43, 53, 56, 63, 68, 71, 72, 74, 79, 81, 81, 95, 107, 115, 139, 154, 181, 196, 208, 229, 234, 245, 278, 284, 309, 318, 319, 331, 333, 448, 474, 479, 497, 501, 502, 552, 555, 565, 610, 612, 731, 734, 864, 873, 988, 989, 1036, 1037, 1076, 1092, 1116, 1141, 1181, 1189], "permittivity_that_each_adds": [0.13, 0.08, 0.02, 0.11, 0.0, 0.06, 0.0, 0.14, 0.06, 0.36, 0.47, 0.65, 0.0, 0.06, 0.21, 0.0, 0.03, 0.19, 0.12, 0.01, 0.1, 0.0, 0.4, 0.14, 0.0, 0.0, 0.02, 0.01, 0.0, 0.0, 0.0, 0.01, 0.01, 0.0, 0.0, 0.0, 0.14, 0.03, 0.0, 0.0, 0.0, 0.03, 0.0, 0.08, 0.0, 0.0, 0.0, 0.0, 0.01, 0.0, 0.11, 0.05, 0.02, 0.02, 0.0], "other_optical_frequencies_cm-1": [27, 32, 34, 39, 42, 47, 51, 54, 54, 55, 56, 56, 65, 65, 66, 70, 70, 70, 71, 72, 75, 82, 83, 95, 105, 105, 106, 115, 138, 139, 140, 159, 182, 185, 185, 196, 209, 233, 237, 244, 244, 247, 280, 282, 308, 309, 310, 315, 320, 323, 333, 446, 446, 449, 472, 476, 496, 499, 502, 502, 503, 553, 556, 556, 556, 590, 611, 612, 733, 734, 862, 906, 987, 989, 1037, 1038, 1077, 1077, 1078, 1093, 1094, 1094, 1116, 1148, 1175, 1200], "highest_polar_longitudinal_frequency_cm-1": 1211}, "ground_state": {"method": "r²SCAN+U", "program": "dft", "energy_above_hull_meV_per_atom": 0, "magnetic_order": "antiferromagnetic"}, "notes_on_the_results": {"notes": ["Of the 3.91 that the ions add to the mean permittivity, 0.65 comes from the vibration at 81 cm⁻¹ (kinetic energy 56% Cs, 27% O and 12% P), 0.47 from that at 81 cm⁻¹ (37% Cs, 34% O, 18% P and 11% Mn) and 0.40 from that at 245 cm⁻¹ (56% O and 43% Mn). The lowest vibration that adds 0.1 or more is at 40 cm⁻¹ (75% Cs and 16% O), and adds 0.13. The polar vibrations' mean frequency, weighted by what each adds and taken over inverse squares, is 90 cm⁻¹.", "The lowest optical vibration's kinetic energy is 49% Cs, 31% O and 12% P, and the highest one's 56% O and 44% P.", "The structure's symmetry forbids piezoelectricity.", "For comparison, the crystal was relaxed again and calculated wholly in PBEsol, with a U of 3.9 eV on Mn. Its volume there is 1.1% smaller. Its gap on the k-mesh is then 3.94 eV. That gives a mean electronic permittivity of 2.63 and a static one of 7.29, with the lowest vibration at 4i cm⁻¹. That relaxation, and any run in PBEsol with phonons or Berry phases, count in this record's times, but not in its values."]}, "run_times": {"this_property": ["r²SCAN+U finite-difference Γ-point phonons with their ground state (96 atoms, 8 k-points, spin-polarised): 76 min on 16 vCPUs (AMD EPYC).", "r²SCAN+U single point with Berry-phase polarisation, 73 runs (96 atoms, 18 k-points, spin-polarised): 96 s to 8.5 min each on 16 vCPUs, summing to 5.3 h.", "HSE06 single point (96 atoms, 2 k-points, spin-polarised): 4.2 min on 16 vCPUs (Intel Xeon).", "HSE06 DFPT permittivity and Born charges with their ground state (96 atoms, 2 k-points, further k-points of its own for the field's response, spin-polarised): 39 min on 32 vCPUs (Intel Xeon).", "PBEsol+U single point, 2 runs (96 atoms, spin-polarised): 55 s (8 k-points) and 68 s (24 k-points) on 16 vCPUs (Intel Xeon).", "PBEsol+U relaxation (96 atoms, 8 k-points, spin-polarised, 7 steps): 81 s on 16 vCPUs (Intel Xeon).", "PBEsol+U single point with band energies, 2 runs (96 atoms, 24 k-points, spin-polarised): 99 s (bands at 6 k-points) and 3.3 min (bands at 38 k-points) on 16 vCPUs (Intel Xeon).", "PBEsol+U DFPT Γ-point phonons, permittivity and Born charges with their ground state (96 atoms, 8 k-points, further k-points of its own for the field's response, spin-polarised): 72 min on 16 vCPUs (Intel Xeon).", "Together these used 148 vCPU-hours."]}}